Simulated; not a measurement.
{"formula": "LiCmSe2", "space_group": "I4_1/amd", "property": "altermagnetism and spin splitting", "method": {"name": "r²SCAN", "program": "dft", "known_error": "Its classing of a given order agreed with a second analysis for all 137 antiferromagnets in our tests, so it is as sure as the calculated order and structure."}, "notes": ["These values belong to the calculated collinear order, which may well not be the real one, and another order would have others.", "The values leave out spin–orbit coupling.", "The remaining notes are on the crystal's structure and ground state.", "Nearly all the compounds of Cm from which the hull is built are copies of like elements' compounds, so a missing competing phase is likelier than usual.", "The gap in r²SCAN is typically 20 to 30% too narrow, by our tests.", "With spin–orbit coupling a gap in r²SCAN is usually too narrow, so it needn't be nearer the real one than the gap without.", "r²SCAN can choose the wrong magnetic order, or give one to a crystal that really has none."], "values": {"is_altermagnet": false, "largest_spin_moment_within_a_sphere_μB": 6.73}, "structure": {"origin_choice": 2, "cell": {"a": 5.785, "c": 11.763}, "sites": [["Li", "4a", 0, 0.75, 0.125], ["Cm", "4b", 0, 0.25, 0.375], ["Se", "8e", 0, 0.25, 0.1276]], "relaxed_in": "r²SCAN", "starting_structure": "a calculated one, made by putting other elements into a structure from the Materials Project or the Crystallography Open Database, with its cell estimated from like compounds, by learned potentials and a fit to DFT's volumes"}, "ground_state": {"method": "r²SCAN", "program": "dft", "energy_above_hull_meV_per_atom": 10, "magnetic_order": "antiferromagnetic"}, "notes_on_the_results": {"notes": ["In the calculated order, spins are opposed in 3/4 of the Cm–Cm pairs at 4.12 Å and in half at 5.78 Å. The real crystal's pattern can be another.", "It isn't an altermagnet, since a translation takes one spin's atoms to the other's, which makes the two spins' bands the same at every k-point. None of the orders that were searched is one.", "The remaining notes are on the crystal's structure and ground state.", "The crystal lies 10 meV per atom above another structure of this formula, one built by analogy with a form of LiPuSe₂, in space group R-3m."]}}